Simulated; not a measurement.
{"formula": "Sr2CaPaO6", "space_group": "P2_1/c", "property": "magnetic ground state among collinear orders", "method": {"name": "r²SCAN", "program": "dft", "known_error": "On oxides and halides that come out as metals without a U in our tests, it told rightly whether a magnet has a net moment or is an antiferromagnet in 25 of 44, and gave moments to 32 of 38 that have no magnetic order. Its competing phases and elements may have used any of our builds. Put on one zero, their energies agreed within 0.13 meV per atom in nine of ten, but about one magnetic run in fifty ended in another state."}, "notes": ["The moments are spins alone, and a site's is that within a sphere whose radius is about 0.4 of its atom's shortest bond.", "A label such as O1 counts that element's sites, in the structure's order.", "The values with spin–orbit coupling rest on a further run, with no atom moved and the spins started along c. All the others leave it out.", "Few compounds of Pa have been made, so a missing competing phase is likelier than usual.", "Without a U, r²SCAN can turn an insulating oxide or halide with moments into a metal.", "r²SCAN can give a metal moments that are too large, or that the real one lacks, and can choose the wrong order."], "caution": "Some of these results are doubtful; see the notes after them.", "structure": {"cell": {"a": 5.985, "b": 6.105, "c": 10.335, "beta": 123.98}, "sites": [["Sr", "4e", 0.225, 0.0476, 0.7443], ["Ca", "2a", 0, 0, 0], ["Pa", "2d", 0.5, 0, 0.5], ["O", "4e", 0.1618, 0.196, 0.4458], ["O", "4e", 0.2345, 0.7227, 0.4305], ["O", "4e", 0.3706, 0.0476, 0.2615]], "relaxed_in": "r²SCAN", "starting_structure": "a calculated one from the Alexandria database"}, "values": {"magnetic_order": "ferromagnetic", "kind_of_order_is_decided_in_this_method": false, "net_moment_μB_per_formula_unit": 1.0, "magnetisation_T": 0.074, "site_moments_μB": {"Pa": 0.07, "O1": 0.13, "O2": 0.14, "O3": 0.18}, "spin_polarisation_at_fermi_level_percent": -99, "whole_band_gap_of_the_insulating_spin_eV": 4.09, "with_spin_orbit": {"sizes_of_spin_moments_μB": {"O": 0.12}, "net_spin_moment_μB_per_formula_unit": 0.8}, "without_it_on_the_same_k_points": {"sizes_of_spin_moments_μB": {"O": 0.15}, "net_spin_moment_μB_per_formula_unit": 1.0}, "list_of_orders": [{"order": "parallel spins", "energy_meV_per_magnetic_atom": 0}, {"order": "spins opposed in none of the O3–O3 pairs at 3.49 Å and all at 4.74 Å", "energy_meV_per_magnetic_atom": 2.7}, {"order": "spins opposed in half of the O3–O3 pairs at 3.49 Å and none at 4.74 Å", "energy_meV_per_magnetic_atom": 2.7}, {"order": "spins opposed in half of the O3–O3 pairs at 3.49 Å and all at 4.74 Å", "energy_meV_per_magnetic_atom": 3.0}]}, "ground_state": {"method": "r²SCAN", "program": "dft", "energy_above_hull_meV_per_atom": 71}, "notes_on_the_results": {"notes": ["By their coarse meshes of k-points, the list's energies can be several meV off.", "The polarisation is averaged over about 0.1 eV, and is negative since it favours the minority spin.", "The magnetic order is undecided, since the lowest states are too close to rank with confidence. One of them has opposed spins and no net moment, and the values are for another.", "No state is clearly lower than this one, of those found from 13 collinear starts. The list's distances and energies, per O, are from rougher runs with fewer k-points, on the structure relaxed from parallel spins. With the two compared states relaxed and with the full k-points, the best other state lies 1.9 meV per O higher. The list leaves out the state without moments, which lies at +9.3. One rougher run, whose opposed spins are slight within the atomic spheres, ended 2.6 meV per O above parallel spins, and isn't counted among the other states.", "It is a half-metal, with its gap in the majority spin."]}}